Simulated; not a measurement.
{"formula": "La4B2CI5", "space_group": "C2/m", "property": "surface energy and work function", "of": {"face": "(0 0 1)", "terminations": ["I, with La at 2.02 Å beneath it as cut", "I, with I at 0.21 Å beneath it as cut"]}, "method": {"name": "r²SCAN+rVV10 on a slab", "program": "dft", "known_error": "In our r²SCAN tests, work functions were 0.2 eV too low on average and up to 0.7 (37 faces of 16 crystals), and five elements' mean surface energies within 21% of measurement; compounds' are untested."}, "notes": ["The surface stress is rough: in our test on one face of a metal, it went from 0.8 to 1.9 N/m with the mesh and the thickness.", "The cut isn't flat, but goes round some atoms.", "The cut breaks 8.0 La–I (3.41 to 3.63 Å) bonds per nm², for the two new faces together.", "The slab's two sides differ, so its energy and stress are their means, and any pair of numbers is in the order of the terminations.", "The slab is bare and stoichiometric. A learned potential (PET-OMat) chose its cut and starting positions, from which r²SCAN+rVV10 relaxed it, with its middle held. A reconstruction may have been missed, and no other thickness was tried.", "The values leave out spin–orbit coupling."], "caution": "Some of these results are doubtful; see the notes after them.", "structure": {"cell": {"a": 23.518, "b": 4.277, "c": 18.871, "beta": 125.72}, "sites": [["La", "4i", 0.0049, 0, 0.5924], ["La", "4i", 0.0116, 0, 0.8734], ["La", "4i", 0.3426, 0, 0.3955], ["La", "4i", 0.3693, 0, 0.8972], ["B", "4g", 0, 0.1851, 0], ["B", "4i", 0.4964, 0, 0.0493], ["C", "4i", 0.4636, 0, 0.4758], ["I", "4i", 0.1615, 0, 0.2582], ["I", "4i", 0.1617, 0, 0.4794], ["I", "4i", 0.1792, 0, 0.7504], ["I", "4i", 0.1811, 0, 0.0172], ["I", "4i", 0.4836, 0, 0.2635]], "relaxed_in": "r²SCAN+rVV10", "starting_structure": "a calculated one from the Materials Project", "slab": {"atoms": 24, "thickness_A": 15.3, "surface_cell": {"a": 4.28, "b": 11.95, "gamma": 100.3}}}, "values": {"mean_surface_energy_J_per_m2": 0.37, "work_function_eV": [2.44, 4.26], "mean_tensile_surface_stress_averaged_over_directions_N_per_m": -0.1, "outer_atoms_move_out_from_slab_middle_A": [{"I": 0.02}, {"I": -0.11}]}, "ground_state": {"method": "r²SCAN+rVV10", "program": "dft", "energy_above_hull_meV_per_atom": 3, "magnetic_order": "none"}, "notes_on_the_results": {"notes": ["The atoms of so soft a crystal can stay where the learned potential left them, with forces under the limit, so the outer atoms' moves are unsure.", "The final run, on a finer mesh than the relaxation's, leaves forces of up to 0.09 eV/Å, so the moves are rough."]}, "run_times": {"this_property": ["The learned potential PET-OMat, first guess at the structure, which DFT may not use (24 atoms): 9 s on 4 vCPUs (Intel Xeon).", "The learned potential PET-OMat, screening and relaxations of candidate slabs, 3 runs (at most 112 atoms): from 90 s (1 face) to 7.1 min (13 faces) on 16 vCPUs, summing to 10 min.", "r²SCAN+rVV10 relaxation in a fixed cell, 3 runs (cell with vacuum): from 2.4 min (48 atoms, 18 k-points, 6 steps) to 3.1 min (24 atoms, 36 k-points, 6 steps) on 16 vCPUs (Intel Xeon), summing to 8.3 min.", "r²SCAN+rVV10 single point, 6 runs: from 75 s (48 atoms, 39 k-points, cell with vacuum) to 6.0 min (24 atoms, 325 k-points) on 16 vCPUs (Intel Xeon), summing to 23 min.", "Together these used 11 vCPU-hours.", "These runs were for 3 cuts of its faces together."]}}